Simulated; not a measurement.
{"formula": "Cs2TlGe2I7", "space_group": "C2/m", "property": "relaxed structure and formation energy", "method": {"name": "r²SCAN+rVV10", "program": "our DFT code"}, "notes": ["A learned potential took the relaxation's first steps, and DFT finished it. No distortion of lower symmetry was looked for, except any that an order of spins or orbitals brings, so the crystal may be unstable against one.", "The values with spin–orbit coupling rest on a further run, with no atom moved. All the others leave it out. In our tests on six compounds, our DFT code and VASP differed by 0.01 eV per atom on average in the coupling's effect on the formation energy.", "The hull is built from a list of measured and predicted phases of these elements, in the same method. Most of those were relaxed by a learned potential and then loosely by DFT, which in a few left the potential's cell as it was.", "Without spin–orbit coupling, which lowers free atoms of Tl, Pb, Bi and Po, the cohesive energy is too high.", "A label such as I1 counts that element's sites, in the structure's order.", "The formation energy is relative to bcc Cs, hcp Tl, diamond Ge and solid I₂.", "Our list of phases has no other structure of this formula, so none was compared.", "Without spin–orbit coupling, the gap in r²SCAN+rVV10 of a halide of Tl or Pb is typically about 10% too narrow.", "With spin–orbit coupling a gap in r²SCAN+rVV10 is usually too narrow, so it needn't be nearer the real one than the gap without."], "structure": {"cell": {"a": 8.27, "b": 8.223, "c": 15.634, "beta": 104.53}, "sites": [["Cs", "4i", 0.1746, 0, 0.3572], ["Tl", "2a", 0, 0, 0], ["Ge", "4i", 0.3889, 0, 0.8036], ["I", "2b", 0, 0.5, 0], ["I", "4i", 0.3056, 0, 0.6085], ["I", "8j", 0.1639, 0.2493, 0.8178]], "relaxed_in": "r²SCAN+rVV10", "before_relaxation": {"source": "a calculated one from the Alexandria database", "space_group": "C2/m", "cell": {"a": 8.525, "b": 8.395, "c": 15.956, "beta": 104.6}, "sites": [["Cs", "4i", 0.1746, 0, 0.3575], ["Tl", "2a", 0, 0, 0], ["Ge", "4i", 0.3821, 0, 0.8045], ["I", "2b", 0, 0.5, 0], ["I", "4i", 0.3011, 0, 0.611], ["I", "8j", 0.1657, 0.2487, 0.8177]]}}, "values": {"formation_energy_eV_per_atom": -0.848, "energy_above_hull_meV_per_atom": 50, "cohesive_energy_eV_per_atom": 2.7, "band_gap_eV": 1.02, "gap_is_direct": true, "least_direct_gap_eV": 1.02, "density_g_per_cm3": 4.85, "volume_Å3_per_atom": 42.88, "magnetic_order": "none", "formation_energy_with_spin_orbit_eV_per_atom": -0.82, "band_gap_with_spin_orbit_eV": 0.91, "least_direct_gap_with_spin_orbit_eV": 0.91, "dimensions_of_bonding": 3, "is_polar": false, "nearest_neighbours_Å": {"Ge–I": 2.82, "Cs–I": 3.8, "Tl–I": 4.01}, "neighbours": {"Cs": "9 I at 3.80 to 4.20 Å", "Tl": "12 I (8 at 4.01, 2 at 4.11 and 2 at 4.13 Å) [TlI₁₂ cuboctahedron]", "Ge": "6 I at 2.82 to 3.04 Å [GeI₆ octahedron, angles 84 to 95°]", "I1": "2 Ge at 2.98 Å (180° apart) and 4 Tl (2 at 4.11 and 2 at 4.13 Å)", "I2": "1 Ge at 2.95 Å and 5 Cs (1 at 3.80, 3 at 4.14 and 1 at 4.20 Å)", "I3": "2 Ge at 2.82 and 3.04 Å (171° apart), 2 Cs at 3.92 and 3.96 Å and 2 Tl at 4.01 Å"}, "lowest_mixture_of_other_formulas": [{"formula": "CsGeI3", "space_group": "R3m", "share_of_atoms": 0.833, "formation_energy_eV_per_atom": -0.933, "structure_is_from": "the Materials Project"}, {"formula": "TlI", "space_group": "Cmcm", "share_of_atoms": 0.167, "formation_energy_eV_per_atom": -0.724, "structure_is_from": "the Materials Project"}], "energy_above_that_mixture_meV_per_atom": 50}, "notes_on_the_results": {"notes": ["Through its 12 I, Tl shares faces with 4 Tl and 8 Ge, and corners with 4 Tl. Through its 6 I, Ge shares faces with 4 Tl, and corners with 5 Ge (Ge–I–Ge 171 to 180°). That count leaves out Cs.", "No moments survive from a start with parallel spins.", "The band gap is direct, at the zone-boundary point k = (0, 1, 0). Here k is in the reciprocal axes of the conventional cell."], "on_the_method": {"known_error": "On compounds with a large volume per atom in our tests, it missed measured formation enthalpies by 0.06 eV per atom and volumes by 1.7% on average. Its competing phases and elements may have used any of our builds. Put on one zero, their energies agreed within 0.13 meV per atom in nine of ten, but about one magnetic run in fifty ended in another state."}}, "run_times": {"relaxation_and_ground_state": ["The learned potential PET-MAD, first guess at the structure, which DFT may not use (12 atoms): 11 s on 4 vCPUs (AMD EPYC).", "Our DFT code, r²SCAN+rVV10 single point, 2 runs (12 atoms): 11 s (15 k-points) and 39 s (24 k-points, spin-polarised) on 4 vCPUs (Intel Xeon).", "Our DFT code, r²SCAN+rVV10 relaxation, 3 runs (12 atoms): from 7 s (24 k-points, 2 steps) to 29 s (96 k-points, 5 steps) on 16 vCPUs (Intel Xeon), summing to 60 s.", "Our DFT code, r²SCAN+rVV10 single point with band energies (12 atoms, 24 k-points, bands at 49 k-points): 12 s on 16 vCPUs (Intel Xeon).", "Our DFT code, r²SCAN+rVV10 single point with band energies (12 atoms, 24 k-points, bands at 5 k-points): 12 s on 4 vCPUs (Intel Xeon).", "Our DFT code, r²SCAN+rVV10+SOC single point with band energies, 2 runs (12 atoms, 15 k-points): 14 s (bands at 8 k-points) and 53 s (with a search for the band edges over many further k-points) on 16 vCPUs.", "Together these used 42 vCPU-minutes."]}}